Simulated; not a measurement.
{"series": "Competing phases: rutile TiO₂ with 1 Be for Ti and 2 M for Ti in 16 formula units, in the lowest arrangement found, stress-free", "what_changes": "M", "about": "These values are gathered from the members' own records, and the series may have further members that aren't given here. A pair of members is compared in the methods that have both. The methods disagree on it if two put it in opposite orders, each by more than any stated margin, and it's otherwise too close to tell if one is within that margin. Signs are counted likewise. A percentage is null where the mean size is within the margin. Agreement between methods doesn't show that they're right.", "quantities": [{"quantity": "the anatase phase's energy over the rutile one's, in meV per formula unit", "methods_and_checks": ["DFT in VASP at 0 K, in small ordered cells, from structures that the learned potential PET-MAD proposed. Each functional has its own relaxations, but for HSE06, which is on the r²SCAN+rVV10 structures. Of the checks against measurements that bear on such cells, r²SCAN+rVV10 passed none and missed 1, as the members' records say. A doped cell is one arrangement in one shape of cell, either of which can decide the sign of a change. Every method here puts undoped anatase, brookite and α-PbO₂-type TiO₂ below rutile, though all three are measured to lie above it."], "members": [{"member": "Sb", "note": "The rutile cell is partly rebuilt, since its framework has 1 bond that the ideal phase lacks. ", "r²SCAN+rVV10": 61.5, "PBEsol": 8.5, "LDA": 36.9, "HSE06": -19.7}, {"member": "Ta", "note": "The rutile cell is partly rebuilt, since its framework has 1 bond that the ideal phase lacks. ", "r²SCAN+rVV10": 36.6, "PBEsol": -13.8, "LDA": 11.7, "HSE06": -43.3}], "agreement": {"margin": 1.5, "all methods": {"on_each_member's_sign": {"agree": 0, "disagree": 2}, "on_each_pair's_order": {"agree": 1, "disagree": 0}}, "PBEsol against r²SCAN+rVV10": {"on_each_member's_sign": {"agree": 1, "disagree": 1}, "on_each_pair's_order": {"agree": 1, "disagree": 0}, "mean_difference": -51.7, "mean_absolute_difference_as_percent_of_the_mean_size": 105.4, "mean_absolute_difference_in_changes_between_members_as_percent_of_their_mean_size": 10.4}, "LDA against r²SCAN+rVV10": {"on_each_member's_sign": {"agree": 2, "disagree": 0}, "on_each_pair's_order": {"agree": 1, "disagree": 0}, "mean_difference": -24.8, "mean_absolute_difference_as_percent_of_the_mean_size": 50.5, "mean_absolute_difference_in_changes_between_members_as_percent_of_their_mean_size": 1.2}, "HSE06 against r²SCAN+rVV10": {"on_each_member's_sign": {"agree": 0, "disagree": 2}, "on_each_pair's_order": {"agree": 1, "disagree": 0}, "mean_difference": -80.6, "mean_absolute_difference_as_percent_of_the_mean_size": 164.2, "mean_absolute_difference_in_changes_between_members_as_percent_of_their_mean_size": 5.2}}}, {"quantity": "the α-PbO₂-type phase's energy over the rutile one's, in meV per formula unit", "methods_and_checks": ["DFT in VASP at 0 K, in small ordered cells, from structures that the learned potential PET-MAD proposed. Each functional has its own relaxations, but for HSE06, which is on the r²SCAN+rVV10 structures. Of the checks against measurements that bear on such cells, r²SCAN+rVV10 passed none and missed 1, as the members' records say. A doped cell is one arrangement in one shape of cell, either of which can decide the sign of a change. Every method here puts undoped anatase, brookite and α-PbO₂-type TiO₂ below rutile, though all three are measured to lie above it."], "members": [{"member": "Sb", "note": "The rutile cell is partly rebuilt, since its framework has 1 bond that the ideal phase lacks. The α-PbO₂-type cell is partly rebuilt, since its framework has 1 bond that the ideal phase lacks.", "r²SCAN+rVV10": -3.6, "PBEsol": 0.6, "LDA": -8.2, "HSE06": 16.7}, {"member": "Ta", "note": "The rutile cell is partly rebuilt, since its framework has 1 bond that the ideal phase lacks. The α-PbO₂-type cell is partly rebuilt, since its framework has 1 bond that the ideal phase lacks.", "r²SCAN+rVV10": -9.7, "PBEsol": -3.3, "LDA": -12.9, "HSE06": 12.8}], "agreement": {"margin": 1.5, "all methods": {"on_each_member's_sign": {"agree": 0, "disagree": 2}, "on_each_pair's_order": {"agree": 1, "disagree": 0}}, "PBEsol against r²SCAN+rVV10": {"on_each_member's_sign": {"agree": 1, "disagree": 0, "too_close_to_tell": 1}, "on_each_pair's_order": {"agree": 1, "disagree": 0}, "mean_difference": 5.3, "mean_absolute_difference_as_percent_of_the_mean_size": 79.7, "mean_absolute_difference_in_changes_between_members_as_percent_of_their_mean_size": 36.1}, "LDA against r²SCAN+rVV10": {"on_each_member's_sign": {"agree": 2, "disagree": 0}, "on_each_pair's_order": {"agree": 1, "disagree": 0}, "mean_difference": -3.9, "mean_absolute_difference_as_percent_of_the_mean_size": 58.6, "mean_absolute_difference_in_changes_between_members_as_percent_of_their_mean_size": 23.0}, "HSE06 against r²SCAN+rVV10": {"on_each_member's_sign": {"agree": 0, "disagree": 2}, "on_each_pair's_order": {"agree": 1, "disagree": 0}, "mean_difference": 21.4, "mean_absolute_difference_as_percent_of_the_mean_size": 321.8, "mean_absolute_difference_in_changes_between_members_as_percent_of_their_mean_size": 36.1}}}]}